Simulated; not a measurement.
{"formula": "AlH3", "space_group": "Cmcm", "property": "Bader charges", "method": {"name": "r²SCAN, with Bader's analysis of the density", "program": "our DFT code", "known_error": "In our tests on over 100 crystals, our DFT code's and VASP's mean charges of an element differed by 0.01 e in the median, and by about 0.3 e at most, in perchlorates, where our DFT code's match a calculation with all the electrons."}, "notes": ["A Bader charge is not an oxidation state: in a salt it's usually smaller, and in an alloy it also counts how the atoms share the space.", "Our own script averages the atoms' charges, and gives any maximum of the density on a bond between two like atoms of a non-metal or metalloid to those atoms.", "The remaining notes are on the crystal's structure and ground state.", "The gap in r²SCAN is typically 20 to 30% too narrow, by our tests."], "structure": {"cell": {"a": 6.475, "b": 11.053, "c": 6.55}, "sites": [["Al", "4a", 0, 0, 0], ["Al", "8d", 0.25, 0.25, 0], ["H", "4c", 0, 0.0436, 0.25], ["H", "8f", 0, 0.2858, 0.0554], ["H", "8g", 0.2064, 0.7143, 0.25], ["H", "16h", 0.1907, 0.1024, 0.5499]], "relaxed_in": "r²SCAN", "starting_structure": "a calculated one from the Materials Project"}, "values": {"mean_charges_e": {"Al": 2.37, "H": -0.79}, "mean_basin_volumes_Å3": {"Al": 4.6, "H": 10.5}}, "ground_state": {"method": "r²SCAN", "program": "our DFT code", "energy_above_hull_meV_per_atom": 0, "magnetic_order": "none"}, "notes_on_the_results": {"notes": ["The basins leave out 7% of the cell, where the density is under 0.001 electrons per bohr³."]}, "run_times": {"this_property": ["Our DFT code, r²SCAN single point with Bader charges (24 atoms, 180 k-points): 7 s on 16 vCPUs (AMD EPYC)."]}}